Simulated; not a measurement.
{"formula": "MoTe2", "space_group": "P6_3/mmc", "property": "a dopant's or impurity's charge states, levels and formation energy", "of": {"defect": "Li on Mo's site"}, "series": ["Guests on Mo's site in MoTe2 (P6_3/mmc)", "Li on Mo's site in different crystals"], "results": {"r²SCAN+rVV10": {"method": {"name": "r²SCAN+rVV10 supercell at one k-point, searched from several starting structures in PBEsol, corrected for its size, and set against HSE06's band edges, with the energies of the states that are stable or nearly so from a larger supercell of 114 atoms", "program": "VASP 6.6.1 for the supercells and the alignment of the band edges, and our DFT code for the host's permittivities, gap in HSE06 and competing phases, with our own scripts for the search, the relaxations and the size correction", "known_error": "As it's run here, against 16 measured levels of s and p elements on a site (12 in Si or Ge), this method was 0.09 eV off on average, or 7% of the gap (34% at worst), where guessing mid-gap is 31% off. That passed our mark. It gave no value for 2 more. The tests of the method as it's run here weren't blind: the calculation, and our rules for which values count, were refined after results on those cases had been seen, though nothing was fitted to them. Formation energies were checked only for 8 interstitial 3d metals in Si, and were 0.43 eV (16%) from measured ones on average, and mostly too low.", "formation_energies": "They are VASP's, all raised by 0.01 eV, which is our DFT code's difference from it on single points at a charge of −1, each with its own elements. That is because VASP's PAW files here are lighter."}, "values": {"host_band_gap_in_HSE06_eV": 1.19, "stable_charges": [1, 0, -1, -2, -3], "transition_levels": [{"charges": "+1/0", "above_valence_band_eV": 0.05, "below_conduction_band_eV": 1.14}, {"charges": "0/-1", "above_valence_band_eV": 0.46, "below_conduction_band_eV": 0.73}, {"charges": "-1/-2", "above_valence_band_eV": 0.84, "below_conduction_band_eV": 0.35}, {"charges": "-2/-3", "above_valence_band_eV": 1.0, "below_conduction_band_eV": 0.19}], "formation_energy_with_fermi_level_at_valence_band_top_eV": {"+1": 3.22, "0": 3.27, "-1": 3.73, "-2": 4.56, "-3": 5.57, "-4": 7.05}, "formation_energy_with_fermi_level_in_mid_gap_eV": 3.13, "growth_for_these_energies": {"favours_the_defect": "most", "chemical_potentials_from_elements_at_0_K_eV": {"Li": -1.77, "Mo": -0.92}, "in_equilibrium_with": ["elemental Te", "solid Li₂Te from the Materials Project"]}, "unpaired_electrons": {"+1": null, "0": 1, "-1": null, "-2": null, "-3": 2}}, "bader_charges": {"method": "Bader's partition of r²SCAN+rVV10's density in our DFT code, on VASP's structures and spins, in units of e. They are usually much smaller than formal charges.", "by_the_cell's_charge": {"+1": {"guest": 0.86, "atom_that_it_replaces": 0.68, "nearest_neighbours": [{"element": "Mo", "count": 2, "mean_charge": 0.71, "in_the_perfect_crystal": 0.68}, {"element": "Te", "count": 6, "mean_charge": -0.35, "in_the_perfect_crystal": -0.34}]}, "0": {"guest": 0.86, "atom_that_it_replaces": 0.68, "nearest_neighbours": [{"element": "Mo", "count": 2, "mean_charge": 0.69, "in_the_perfect_crystal": 0.68}, {"element": "Te", "count": 6, "mean_charge": -0.39, "in_the_perfect_crystal": -0.34}]}, "−1": {"guest": 0.86, "atom_that_it_replaces": 0.68, "nearest_neighbours": [{"element": "Mo", "count": 2, "mean_charge": 0.68, "in_the_perfect_crystal": 0.68}, {"element": "Te", "count": 6, "mean_charge": -0.42, "in_the_perfect_crystal": -0.34}]}, "−2": {"guest": 0.86, "atom_that_it_replaces": 0.68, "nearest_neighbours": [{"element": "Te", "count": 6, "mean_charge": -0.49, "in_the_perfect_crystal": -0.34}]}, "−3": {"guest": 0.87, "atom_that_it_replaces": 0.68, "nearest_neighbours": [{"element": "Te", "count": 6, "mean_charge": -0.55, "in_the_perfect_crystal": -0.34}]}}}, "second_code": {"method": "Our DFT code repeated the stable states in r²SCAN+rVV10 as single points on VASP's structures and spins, with its own PAW files and its own energies of the elements. It then searched each for a lower electronic state, with the spin free and the atoms held. The structures, the band edges, any change in a larger supercell and any hydrogen-like estimate are taken from the first calculation, so those aren't checked.", "levels_above_valence_band": {"(+1/0)": {"VASP_eV": 0.05, "dft_eV": 0.05, "difference_as_percent_of_the_gap": 0.0}, "(0/−1)": {"VASP_eV": 0.46, "dft_eV": 0.46, "difference_as_percent_of_the_gap": 0.1}, "(−1/−2)": {"VASP_eV": 0.84, "dft_eV": 0.85, "difference_as_percent_of_the_gap": 1.1}, "(−2/−3)": {"VASP_eV": 1.0, "dft_eV": 1.01, "difference_as_percent_of_the_gap": 0.5}}, "formation_energy_from_the_elements_in_mid_gap": {"VASP_eV": 2.27, "dft_eV": 2.28, "difference_as_percent": 0.4}, "search_by_charge": {"+1": "It found no state more than 0.05 eV lower.", "0": "It found no state more than 0.05 eV lower.", "−1": "It found no state more than 0.05 eV lower.", "−2": "It found no state more than 0.05 eV lower.", "−3": "It found no state more than 0.05 eV lower."}}, "g0w0": {"method": "Our DFT code ran G₀W₀ from r²SCAN, without spin–orbit coupling, on the host's own cell, with a k-mesh of 5×5×2, and on the defect's closed shells, with the supercell's 54 sites and one k-point. A closed shell's quasiparticle gives the level with the atoms held, and our own code corrects that for the cell's size, taking its charge as a point. It also adds the change that treating the layers as dielectric slabs makes to r²SCAN+rVV10's level in that cell. VASP's energy of the relaxation that follows is added where an electron leaves, and subtracted where one arrives. A level that takes several electrons at once is the mean of its steps. These levels weren't converged in the cell's size or checked against measurements, and a d or f level can depend strongly on the functional from which G₀W₀ starts.", "host's_gap_eV": 1.09, "levels": {"(+1/0)": {"r²SCAN+rVV10's_level_as_percent_of_HSE06's_gap": 5, "G₀W₀'s_level_above_its_valence_band_eV": -0.06, "as_percent_of_its_gap": -5, "steps": [{"from_charge": 1, "to_charge": 0, "G₀W₀'s_level_with_the_atoms_held_eV": 0.33, "r²SCAN+rVV10's_relaxation_energy_eV": 0.05, "change_in_a_larger_supercell_eV": -0.34}]}}}}, "HSE06": {"method": {"name": "HSE06 supercell at one k-point, with the atoms relaxed from where r²SCAN+rVV10 left them after a search in PBEsol, and corrected for its size, with r²SCAN+rVV10's changes of energy in a larger supercell of 114 atoms", "program": "Our DFT code, after the semilocal runs in VASP 6.6.1, with our own scripts for the search, the relaxations and the size correction", "known_error": "As it's run here, against 18 measured levels of s and p elements on a site (13 in Si or Ge), this method was 0.08 eV off on average, or 9% of the gap (36% at worst), and mostly too high, where guessing mid-gap is 32% off. That passed our mark. The tests of the method as it's run here weren't blind: the calculation, and our rules for which values count, were refined after results on those cases had been seen, though nothing was fitted to them."}, "values": {"host_band_gap_eV": 1.21, "stable_charges": [0, -1, -2, -3], "transition_levels": [{"charges": "0/-1", "above_valence_band_eV": 0.28, "below_conduction_band_eV": 0.93}, {"charges": "-1/-2", "above_valence_band_eV": 0.79, "below_conduction_band_eV": 0.42}, {"charges": "-2/-3", "above_valence_band_eV": 0.93, "below_conduction_band_eV": 0.28}], "capture_of_a_carrier": {"charge_before": -2, "captures": "hole", "zero_phonon_line_eV": 0.79, "relaxation_energy_eV": 0.12, "mean_phonon_energy_meV": 10, "huang_rhys_factor": 12.0, "classical_barrier_to_nonradiative_capture_eV": 0.95, "emission_peak_if_radiative_eV": 0.67, "emission_width_at_300_K_eV": 0.19}}}, "DD-RSH-CAM": {"method": {"name": "DD-RSH-CAM supercell at one k-point, with the atoms relaxed from where r²SCAN+rVV10 left them after a search in PBEsol, and corrected for its size, with r²SCAN+rVV10's changes of energy in a larger supercell of 114 atoms", "program": "Our DFT code, after the semilocal runs in VASP 6.6.1, with our own scripts for the search, the relaxations and the size correction", "known_error": "As it's run here, against 16 measured levels of s and p elements on a site (13 in Si or Ge), this method was 0.10 eV off on average, or 10% of the gap (42% at worst), and mostly too high, where guessing mid-gap is 31% off. That passed our mark. It gave no value for 2 more. The tests of the method as it's run here weren't blind: the calculation, and our rules for which values count, were refined after results on those cases had been seen, though nothing was fitted to them."}, "values": {"host_band_gap_eV": 1.14, "stable_charges": [0, -1, -2, -3], "transition_levels": [{"charges": "0/-1", "above_valence_band_eV": 0.26, "below_conduction_band_eV": 0.88}, {"charges": "-1/-2", "above_valence_band_eV": 0.8, "below_conduction_band_eV": 0.34}, {"charges": "-2/-3", "above_valence_band_eV": 0.9, "below_conduction_band_eV": 0.24}], "capture_of_a_carrier": {"charge_before": -2, "captures": "hole", "zero_phonon_line_eV": 0.8, "relaxation_energy_eV": 0.13, "mean_phonon_energy_meV": 13, "huang_rhys_factor": 9.7, "classical_barrier_to_nonradiative_capture_eV": 0.88, "emission_peak_if_radiative_eV": 0.67, "emission_width_at_300_K_eV": 0.19}}}}, "formation_energy_from_the_elements_in_mid_gap": {"about": "The guest comes from its element at 0 K, and any atom that it replaces returns to its own, so no compound limits their chemical potentials. The Fermi level is in the middle of HSE06's gap, and each method has its own lowest charge there. The elements have r²SCAN's structures and magnetic orders in each method, but for weak moments and moves worth under 0.05 eV, and any change that r²SCAN found in a larger supercell is added in each. Unless it's noted otherwise, the r²SCAN and rev-vdW-DF2 values are VASP's, shifted by our DFT code's difference from it on single points in r²SCAN. The HSE06 value comes from the same code and supercells as its levels, with no dispersion forces. The rev-vdW-DF2 value comes from single points in VASP on r²SCAN's structures and spins, at each charge within 0.5 eV of the lowest in r²SCAN. HSE06's and rev-vdW-DF2's formation energies haven't been checked against measurements. HSE06's value rests on elemental Mo, and a hybrid is poorly suited to a metal with partly filled d bands.", "r²SCAN+rVV10": {"program": "VASP, shifted towards our DFT code", "charge": -1, "energy_eV": 2.28}, "HSE06": {"program": "our DFT code", "charge": -1, "energy_eV": 2.27, "by_charge_with_fermi_level_at_valence_band_top_eV": {"0": 2.6, "−1": 2.88, "−2": 3.67, "−3": 4.6}}, "rev-vdW-DF2": {"program": "VASP, shifted towards our DFT code", "charge": -1, "energy_eV": 2.11}, "agreement": {"on_the_sign": "they agree", "spread_eV": 0.17, "spread_as_percent_of_the_mean_size": 8}}, "explaining_quantities": {"about": "These are for the first supercell, and the charges that came out stable, except those whose energy is only an estimate. Each functional relaxes from the last one's structure, and stops once it's predicted to gain under 8 meV more (16 in r²SCAN, after its first step), so distances may be a few hundredths of an Å off its own minimum, or still the last one's. One k-point can split bonds that should be equal, by as much as 6% for a soft centre in a narrow gap, and so a splitting of that size doesn't show a real distortion. A guest's move off its site may be false too. Orbitals are Kohn–Sham ones at the supercell's one k-point, which misses the band edges, and count from that functional's own valence-band top with no correction for the cell's charge, so they aren't transition levels. The nearest atoms needn't all be bonded.", "host_band_edges_on_r²SCAN+rVV10's_structure_with_the_mean_potentials_aligned": {"r²SCAN+rVV10": {"valence_band_top_eV": 0.0, "conduction_band_bottom_eV": 0.86}, "HSE06": {"valence_band_top_eV": -0.25, "conduction_band_bottom_eV": 0.94}}, "host_static_permittivity_in_r²SCAN_principal_values": [8.9, 20.4, 20.4], "r²SCAN+rVV10": {"moments_and_shares": "within VASP's atomic spheres", "nearest_atoms_of_the_replaced_atom_Å": {"Te": [2.71, 2.71, 2.72, 2.72, 2.72, 2.72]}, "by_charge": {"+1": {"is_settled": false, "no_atom_moved_in_this_functional": true, "nearest_atoms_Å": {"Te": [2.72, 2.73, 2.76, 2.78, 2.82, 2.83], "Mo": [3.18, 3.24]}, "guest_off_its_site_Å": 0.5, "largest_move_of_a_host_atom_Å": 0.28, "the_cell's_moment_μB": 0, "highest_filled_orbital": {"eV": -0.08, "percent_on_the_guest": 0}, "lowest_empty_orbital": {"eV": 0.17, "percent_on_the_guest": 0}}, "0": {"nearest_atoms_Å": {"Te": [2.7, 2.7, 2.72, 2.72, 2.89, 2.89], "Mo": [3.15, 3.2]}, "guest_off_its_site_Å": 0.56, "largest_move_of_a_host_atom_Å": 0.28, "the_cell's_moment_μB": 1, "moment_on_the_guest_μB": 0.0, "highest_filled_orbital": {"eV": 0.1, "percent_on_the_guest": 0}, "lowest_empty_orbital": {"eV": 0.43, "percent_on_the_guest": 0}}, "-1": {"is_settled": false, "nearest_atoms_Å": {"Te": [2.68, 2.68, 2.7, 2.7, 2.9, 2.9], "Mo": [3.19, 3.24]}, "guest_off_its_site_Å": 0.53, "largest_move_of_a_host_atom_Å": 0.27, "the_cell's_moment_μB": 2, "moment_on_the_guest_μB": 0.0, "highest_filled_orbital": {"eV": 0.32, "percent_on_the_guest": 0}, "lowest_empty_orbital": {"eV": 0.53, "percent_on_the_guest": 0}}, "-2": {"is_settled": false, "nearest_atoms_Å": {"Te": [2.71, 2.71, 2.73, 2.74, 2.85, 2.86], "Mo": [3.38]}, "guest_off_its_site_Å": 0.3, "largest_move_of_a_host_atom_Å": 0.19, "the_cell's_moment_μB": 3, "moment_on_the_guest_μB": -0.01, "highest_filled_orbital": {"eV": 0.46, "percent_on_the_guest": 1}, "lowest_empty_orbital": {"eV": 0.79, "percent_on_the_guest": 0}}, "-3": {"nearest_atoms_Å": {"Te": [2.75, 2.76, 2.76, 2.77, 2.8, 2.82]}, "guest_off_its_site_Å": 0.13, "largest_move_of_a_host_atom_Å": 0.18, "the_cell's_moment_μB": 2, "moment_on_the_guest_μB": 0.0, "highest_filled_orbital": {"eV": 0.68, "percent_on_the_guest": 0}, "lowest_empty_orbital": {"eV": 0.9, "percent_on_the_guest": 0}}}}, "HSE06": {"moments_and_shares": "Hirshfeld's and Voronoi's, in our DFT code", "nearest_atoms_of_the_replaced_atom_Å": {"Te": [2.7, 2.7, 2.71, 2.71, 2.71, 2.71]}, "by_charge": {"0": {"nearest_atoms_Å": {"Te": [2.68, 2.68, 2.7, 2.7, 2.87, 2.87], "Mo": [3.15, 3.18]}, "guest_off_its_site_Å": 0.57, "largest_move_of_a_host_atom_Å": 0.31, "the_cell's_moment_μB": 1, "moment_on_the_guest_μB": 0.01, "highest_filled_orbital": {"eV": 0.07, "percent_on_the_guest": 4}, "lowest_empty_orbital": {"eV": 0.77, "percent_on_the_guest": 1}}, "-1": {"nearest_atoms_Å": {"Te": [2.66, 2.66, 2.68, 2.68, 2.88, 2.88], "Mo": [3.18, 3.24]}, "guest_off_its_site_Å": 0.55, "largest_move_of_a_host_atom_Å": 0.29, "the_cell's_moment_μB": 2, "moment_on_the_guest_μB": 0.01, "highest_filled_orbital": {"eV": 0.3, "percent_on_the_guest": 2}, "lowest_empty_orbital": {"eV": 0.92, "percent_on_the_guest": 3}}, "-2": {"nearest_atoms_Å": {"Te": [2.7, 2.7, 2.72, 2.72, 2.85, 2.85]}, "guest_off_its_site_Å": 0.31, "largest_move_of_a_host_atom_Å": 0.2, "the_cell's_moment_μB": 3, "moment_on_the_guest_μB": 0.02, "highest_filled_orbital": {"eV": 0.46, "percent_on_the_guest": 3}, "lowest_empty_orbital": {"eV": 1.16, "percent_on_the_guest": 3}}, "-3": {"nearest_atoms_Å": {"Te": [2.74, 2.75, 2.75, 2.76, 2.8, 2.81]}, "guest_off_its_site_Å": 0.12, "largest_move_of_a_host_atom_Å": 0.2, "the_cell's_moment_μB": 2, "moment_on_the_guest_μB": 0.01, "highest_filled_orbital": {"eV": 0.79, "percent_on_the_guest": 3}, "lowest_empty_orbital": {"eV": 1.35, "percent_on_the_guest": 1}}}}, "DD-RSH-CAM": {"moments_and_shares": "Hirshfeld's and Voronoi's, in our DFT code", "nearest_atoms_of_the_replaced_atom_Å": {"Te": [2.7, 2.7, 2.71, 2.71, 2.71, 2.71]}, "by_charge": {"0": {"nearest_atoms_Å": {"Te": [2.69, 2.69, 2.71, 2.71, 2.87, 2.87], "Mo": [3.15, 3.18]}, "guest_off_its_site_Å": 0.57, "largest_move_of_a_host_atom_Å": 0.3, "the_cell's_moment_μB": 1, "moment_on_the_guest_μB": 0.01, "highest_filled_orbital": {"eV": 0.1, "percent_on_the_guest": 4}, "lowest_empty_orbital": {"eV": 0.75, "percent_on_the_guest": 3}}, "-1": {"nearest_atoms_Å": {"Te": [2.67, 2.67, 2.68, 2.69, 2.88, 2.88], "Mo": [3.18, 3.24]}, "guest_off_its_site_Å": 0.54, "largest_move_of_a_host_atom_Å": 0.28, "the_cell's_moment_μB": 2, "moment_on_the_guest_μB": 0.01, "highest_filled_orbital": {"eV": 0.27, "percent_on_the_guest": 2}, "lowest_empty_orbital": {"eV": 0.88, "percent_on_the_guest": 3}}, "-2": {"nearest_atoms_Å": {"Te": [2.7, 2.7, 2.72, 2.73, 2.85, 2.85]}, "guest_off_its_site_Å": 0.31, "largest_move_of_a_host_atom_Å": 0.21, "the_cell's_moment_μB": 3, "moment_on_the_guest_μB": 0.02, "highest_filled_orbital": {"eV": 0.48, "percent_on_the_guest": 4}, "lowest_empty_orbital": {"eV": 1.08, "percent_on_the_guest": 3}}, "-3": {"nearest_atoms_Å": {"Te": [2.74, 2.75, 2.75, 2.76, 2.8, 2.81]}, "guest_off_its_site_Å": 0.13, "largest_move_of_a_host_atom_Å": 0.2, "the_cell's_moment_μB": 2, "moment_on_the_guest_μB": 0.01, "highest_filled_orbital": {"eV": 0.74, "percent_on_the_guest": 3}, "lowest_empty_orbital": {"eV": 1.29, "percent_on_the_guest": 2}}}}}, "structure": {"host": {"relaxed_in": "r²SCAN+rVV10", "relaxed_by": "our DFT code", "cell": {"a": 3.542, "c": 14.181}, "sites": [["Mo", "2c", "1/3", "2/3", 0.25], ["Te", "4f", "1/3", "2/3", 0.6235]], "starting_structure": "a measured one from the Crystallography Open Database"}, "defect_in_r²SCAN+rVV10": {"supercell_vectors_Å": [[10.627, 0.0, 0.0], [5.313, 9.203, 0.0], [0.0, 0.0, 14.181]], "the_16_nearest_atoms_from_the_guest_by_charge_Å": {"+1, not settled": [["Te", -0.52, 1.96, 1.81], ["Te", -0.51, 1.97, -1.81], ["Te", 1.47, -1.5, -1.78], ["Te", 1.48, -1.51, 1.8], ["Te", -1.97, -1.2, -1.63], ["Te", -1.97, -1.21, 1.64], ["Mo", 1.27, 2.91, 0.01], ["Mo", 3.21, -0.42, 0.0], ["Mo", -2.32, 2.98, 0.01], ["Mo", 1.46, -3.59, 0.0], ["Te", 3.06, 1.72, -1.71], ["Te", 3.07, 1.72, 1.72], ["Mo", -3.98, -0.22, 0.01], ["Mo", -2.13, -3.43, 0.0], ["Te", -3.95, 1.78, -1.82], ["Te", -3.95, 1.78, 1.83]], "0": [["Te", -0.57, 1.91, 1.82], ["Te", -0.57, 1.91, -1.82], ["Te", 1.38, -1.5, -1.8], ["Te", 1.38, -1.5, 1.8], ["Te", -2.08, -1.24, -1.58], ["Te", -2.08, -1.24, 1.58], ["Mo", 1.2, 2.92, 0.0], ["Mo", 3.16, -0.46, 0.0], ["Mo", -2.37, 2.95, 0.0], ["Te", 2.99, 1.7, -1.71], ["Te", 3.0, 1.7, 1.71], ["Mo", 1.4, -3.59, 0.0], ["Mo", -4.12, -0.28, 0.0], ["Mo", -2.26, -3.49, 0.0], ["Te", -4.02, 1.75, -1.8], ["Te", -4.02, 1.75, 1.8]], "-1, not settled": [["Te", -0.51, 1.89, -1.83], ["Te", -0.51, 1.88, 1.84], ["Te", 1.39, -1.44, -1.8], ["Te", 1.39, -1.45, 1.81], ["Te", -2.09, -1.26, -1.56], ["Te", -2.09, -1.25, 1.56], ["Mo", 1.24, 2.94, 0.0], ["Mo", 3.21, -0.45, 0.0], ["Mo", -2.27, 2.9, 0.0], ["Mo", 1.4, -3.49, 0.0], ["Te", 3.02, 1.71, -1.7], ["Te", 3.02, 1.71, 1.71], ["Mo", -4.12, -0.28, 0.01], ["Mo", -2.25, -3.5, 0.0], ["Te", -3.98, 1.76, -1.79], ["Te", -3.98, 1.76, 1.79]], "-2, not settled": [["Te", -0.28, 1.98, -1.83], ["Te", -0.28, 1.98, 1.84], ["Te", 1.59, -1.29, -1.81], ["Te", 1.59, -1.29, 1.82], ["Te", -1.97, -1.19, -1.69], ["Te", -1.97, -1.19, 1.69], ["Mo", 1.46, 3.05, 0.0], ["Mo", 3.41, -0.33, 0.0], ["Mo", -2.04, 3.01, 0.0], ["Mo", 1.6, -3.34, 0.0], ["Mo", -3.89, -0.2, 0.0], ["Mo", -2.06, -3.35, 0.0], ["Te", 3.23, 1.82, -1.7], ["Te", 3.23, 1.82, 1.71], ["Te", -3.77, 1.86, -1.77], ["Te", -3.77, 1.86, 1.78]], "-3": [["Te", 1.72, -1.14, 1.81], ["Te", -0.13, 2.07, 1.82], ["Te", -0.12, 2.06, -1.83], ["Te", 1.73, -1.14, -1.83], ["Te", -1.88, -1.09, -1.77], ["Te", -1.89, -1.1, 1.78], ["Mo", 1.6, 3.17, 0.0], ["Mo", 3.55, -0.21, 0.0], ["Mo", -1.9, 3.11, 0.0], ["Mo", 1.75, -3.2, 0.0], ["Mo", -1.95, -3.2, 0.0], ["Mo", -3.75, -0.1, 0.0], ["Te", 3.37, 1.94, -1.71], ["Te", 3.37, 1.95, 1.71], ["Te", -3.64, 1.97, 1.77], ["Te", -3.64, 1.97, -1.78]]}}}, "notes": {"on all the methods": ["Charges from +3 to −5 were calculated, in a supercell of 54 atoms whose images lie 10.6 Å apart. There, at one mean-value k-point, away from Γ, VASP relaxed 84 defect structures with PBEsol, and then, with r²SCAN+rVV10, the best at each charge that the defect held. A relaxation stops, often at its first step in the second functional, once it is predicted to gain under 4 meV more in the first or 8 meV in the second (16 after its first step), and that gain is counted. One that runs out of steps may have up to 50 meV left. The size correction (after Kumagai and Oba) uses a static permittivity of 9 to 20 by axis. That correction takes the crystal as uniform, and served for the search's comparisons of sites, structures and spins in PBEsol and r²SCAN+rVV10, and for relaxation energies. For the formation energies and levels it was then replaced, in each functional and supercell, by a like correction for a Gaussian charge in a stack of dielectric slabs, one for each layer, with 0.5 Å of vacuum between them and the same overall permittivities. That includes a dipole across the nearest gap between layers, whose size was matched to the far atoms' potentials. None of the tests against measurements used the slabs. Of the structures in PBEsol, 40 began from random distortions, at charges of +1, 0, −1, −2, −3 and −4. Where PBEsol left other forms near the best there, the lowest few were relaxed in r²SCAN+rVV10 too. Last, two in PBEsol began from the best structure of a nearby charge. That stage found no clearly lower state that is counted. Since the first supercell's size can decide between close structures, two more of them, at charges of +1 and −1, were relaxed in r²SCAN+rVV10 in a larger one too. No clearly lower state came of that.", "At a charge of +1 the larger supercell changed the energy by far more than is usual, so the two cells may have relaxed to different structures, and the energies and levels there are less sure.", "Only the nearest neighbours are listed, so longer bonds may be left out.", "Every value leaves out spin–orbit coupling, which in r²SCAN+rVV10 hardly changes the host's gap.", "The host was relaxed with its symmetry kept. On a coarser k-mesh that both codes took, VASP's gap with the supercell's PAW files differs from our DFT code's in HSE06 by −0.004 eV (−0.3%), and in DD-RSH-CAM by +0.008 eV (+0.7%).", "DD-RSH-CAM's share of exact exchange comes from the electronic permittivity in r²SCAN, and wasn't made self-consistent. Fitted to the screening in the random-phase approximation on r²SCAN's bands, its inverse range is 1.32 Å⁻¹.", "The search can still miss a lower structure. In 91 settled defects of a random sample, twelve further random starting structures at each charge that they held lowered the least energy at some Fermi level by over 0.1 eV in 11, in r²SCAN's first supercell. The median of those falls was 0.4 eV (17% of the gap), and the largest 1.9 eV. Counting unstable charges too, 27 of 424 states fell by over 0.1 eV. This record's values include no such further random structures.", "These energies rest on one k-point, even in the larger supercell. ", "To scale any error here, 0.1 eV is 8.4% of this crystal's gap in HSE06. The tests and other runs of ours that the methods' notes cite mostly used earlier builds of the programs."], "on r²SCAN+rVV10": ["Aligned by the mean electrostatic potential, HSE06's valence-band top lies 0.25 eV below r²SCAN+rVV10's, and its conduction-band bottom 0.08 eV above r²SCAN+rVV10's, whose gap is 0.86 eV with the supercell's settings. Unless it is said below, a deep level stays put while those edges move, so its depth changes by that edge's shift.", "With r²SCAN+rVV10, VASP also relaxed the states that are stable or nearly so in a larger supercell, of 114 atoms whose images lie 15.4 Å apart, and corrected them likewise. That changed their energies by +0.59 eV at +1, +0.25 eV at 0, +0.03 eV at −1, +0.06 eV at −2, −0.17 eV at −3 and −0.20 eV at −4. Relaxations with four k-points were also run there, but one of them didn't finish, moved the far atoms too or let a carrier into a band, so these energies are the one k-point's. The results include those changes, while the structures and the relaxation that follows a capture are the first cell's. Any other charge takes the change of the nearest one that was repeated. Counting from the valence-band top, the first cell alone gave (+1/0) at 0.40 eV; (0/−1) at 0.68 eV; (−1/−2) at 0.80 eV. A still larger cell might move (+1/0), (0/−1), (−2/−3) and the formation energy by up to as much again, either way.", "At a charge of −3, with two unpaired electrons and 71% of the atoms' spin on four Mo, it has 6 Te at 2.75 to 2.82 Å, where Mo had 6 Te at 2.72 Å. At a charge of −2, with three unpaired electrons and 65% of the atoms' spin on four Mo, it has 6 Te at 2.71 to 2.86 Å, where Mo had 6 Te at 2.72 Å, and lies 0.3 Å off the site. At a charge of −1, with two unpaired electrons and 78% of the atoms' spin on five Mo, it has 6 Te at 2.68 to 2.90 Å and 2 Mo at 3.19 to 3.24 Å, where Mo had 6 Te at 2.72 Å, and lies 0.5 Å off the site. At a charge of 0, with one unpaired electron and 71% of the atoms' spin on four Mo, it has 6 Te at 2.70 to 2.89 Å and 2 Mo at 3.15 to 3.20 Å, where Mo had 6 Te at 2.72 Å, and lies 0.6 Å off the site. At a charge of +1, it has 6 Te at 2.72 to 2.83 Å and 2 Mo at 3.18 to 3.24 Å, where Mo had 6 Te at 2.72 Å, and lies 0.5 Å off the site.", "At a charge of 0 the defect can capture an electron from the conduction-band bottom, which frees 0.73 eV. The atoms then move, by 2.3 amu^½ Å in mass-weighted distance, and give 0.08 eV to phonons, so the emission peaks at 0.65 eV. They relax too little within the cell for the phonons' energy to be told from noise, but by a classical estimate the band is 0.15 eV wide at half its height at 300 K. As it came, that energy is 16 meV, for a Huang–Rhys factor of 5.0, which is only for information. The two states' parabolas cross 1.3 eV up, which is the classical barrier to capture without light. Any error in HSE06's gap passes into these energies. With so little relaxation the barrier can't be told from noise either. In our tests of an earlier version of this method in GaN, emission peaks were 0.15 to 0.9 eV too low, or 4 to 26% of its gap. This capture's relaxation rests on one k-point in the first supercell, and has no usable check on more. ", "Each layer's mean position in its plane was held, since in a supercell one defect can make whole layers slide, as it couldn't in a large crystal. The spin isn't settled, since in the first supercell, with two unpaired electrons the charge of +1 lies only about 0.06 eV higher than with none; and with no unpaired electrons the charge of −1 lies only about 0.08 eV higher than with two; and with one unpaired electron the charge of −2 lies only about 0.04 eV higher than with three. That near the conduction-band bottom, and at so high a charge, (−2/−3) may not lie in the gap at all, given the error of the correction for the cell's size.", "These numbers aren't settled, and are only for information. With the Fermi level at the valence-band top, the formation energy came out at 8.89 eV at a charge of −5.", "At a charge of −4, where it isn't stable, the last carriers may be the band's own, which only so small a cell holds near the defect. The size correction reaches 1.8 eV in the first supercell, so the energy at a charge of −4 is less sure. The level (+1/0) lies inside r²SCAN's own valence band, and would leave the gap if it moved with that edge to HSE06's. The level (+1/0) lies so near the valence-band top that the charge +1 may not be stable. The charge −2 is stable by only 0.08 eV, which is within this method's error, so it may not be stable at all.", "The chemical potentials rest on energies at 0 K in r²SCAN+rVV10, by our DFT code, of the elements, the host and any competing phases, each relaxed within its symmetry and searched for lower magnetic states in small cells. Those phases were picked from lists of known and predicted crystals by earlier calculations and learned potentials' estimates, so one may have been missed. Unmeasured cells that seem to be only the host with a little of the guest weren't counted.", "This Li has no valence electron left to give once the defect's charge is −3, so at +1 the further holes are on the host's atoms."], "on HSE06": ["Our DFT code then relaxed the perfect cell and eleven of the defect's structures in HSE06, on the same lattice but without dispersion forces. The perfect cell's atoms moved by up to 0.02 Å, which gained 0.13 eV, and the defect's structures were given the same moves beforehand. The valence-band top and the gap of 1.21 eV are HSE06's by our DFT code for the crystal's own cell, whose atoms were relaxed likewise, but on a k-mesh and with its symmetry kept. That widened the gap by 0.02 eV.", "At each structure's end our DFT code searched for a lower electronic state, with the net spin free. The atoms were held in that search, so it can miss a state that is lower only once they have moved. At a charge of +1 the state that counts is that search's, with opposed moments and no net spin, and lies 0.10 eV below the state with no net spin from which the search began, which is part of its gain on relaxing. At a charge of −5 that search didn't finish.", "With r²SCAN+rVV10, VASP also relaxed the states that are stable or nearly so in a larger supercell, of 114 atoms whose images lie 15.4 Å apart, and corrected them likewise. That changed their energies by +0.59 eV at +1, +0.25 eV at 0, +0.03 eV at −1, +0.06 eV at −2, −0.17 eV at −3 and −0.20 eV at −4. Relaxations with four k-points were also run there, but one of them didn't finish, moved the far atoms too or let a carrier into a band, so these energies are the one k-point's. HSE06 wasn't run in that cell, and its energies at those charges are given the same changes. A still larger cell might move a level by up to as much again, either way. Any other charge takes the change of the nearest one that was repeated.", "As the Fermi level rises through the gap, the defect's charge goes from 0 to −1, then −2, then −3. (0/−1) lies 0.28 eV above the valence-band top and 0.93 eV below the conduction-band bottom. (−1/−2) lies 0.79 eV above the valence-band top and 0.42 eV below the conduction-band bottom. (−2/−3) lies 0.93 eV above the valence-band top and 0.28 eV below the conduction-band bottom. No positive state was found to be stable in the gap (though the crossing (+1/0) lies only 0.07 eV inside the valence band).", "Counting from the valence-band top, the study from r²SCAN+rVV10's energies, in HSE06's gap of 1.19 eV on r²SCAN's structure, has (+1/0) at 0.05 eV; (0/−1) at 0.46 eV; (−1/−2) at 0.84 eV; (−2/−3) at 1.00 eV.", "At a charge of −3, with two unpaired electrons and 78% of the atoms' spin on five Mo, it has 6 Te at 2.74 to 2.81 Å, where Mo had 6 Te at 2.71 Å. At a charge of −2, with three unpaired electrons and 82% of the atoms' spin on six Mo and two Te, it has 6 Te at 2.70 to 2.85 Å, where Mo had 6 Te at 2.71 Å, and lies 0.3 Å off the site. At a charge of −1, with two unpaired electrons and 82% of the atoms' spin on six Mo, it has 6 Te at 2.66 to 2.88 Å and 2 Mo at 3.18 to 3.24 Å, where Mo had 6 Te at 2.71 Å, and lies 0.5 Å off the site. At a charge of 0, with one unpaired electron and 64% of the atoms' spin on four Mo, it has 6 Te at 2.68 to 2.87 Å and 2 Mo at 3.15 to 3.18 Å, where Mo had 6 Te at 2.71 Å, and lies 0.6 Å off the site.", "The defect's own relaxation in HSE06 gained 0.11 eV at +1, 0.04 eV at 0, 0.04 eV at −1, 0.02 eV at −2, 0.02 eV at −3, 0.03 eV at −4 and 0.01 eV at −5.", "At a charge of −2 the defect can capture a hole from the valence-band top, which frees 0.79 eV. The atoms then move, by 3.3 amu^½ Å in mass-weighted distance, and give 0.12 eV to phonons, so the emission peaks at 0.67 eV. By the forces that set off that motion, the phonons' mean energy is 10 meV, and so the Huang–Rhys factor is 12. That makes the band 0.08 eV wide at half its height in the cold, and 0.19 eV at 300 K. The two states' parabolas cross 0.95 eV up, which is the classical barrier to capture without light. Any error in HSE06's gap passes into these energies. Stiff modes rule the phonons' mean energy, so the Huang–Rhys factor is a lower bound. This hybrid's light, as it's calculated here, wasn't checked against measurement. This capture's relaxation rests on one k-point in the first supercell, and has no usable check on more. ", "Each layer's mean position in its plane was held, since in a supercell one defect can make whole layers slide, as it couldn't in a large crystal. That near the conduction-band bottom, and at so high a charge, (−2/−3) may not lie in the gap at all, given the error of the correction for the cell's size.", "The charge −2 is stable by only 0.07 eV, which is within this method's error, so it may not be stable at all."], "on DD-RSH-CAM": ["Our DFT code then relaxed the perfect cell and eleven of the defect's structures in DD-RSH-CAM, on the same lattice but without dispersion forces. The perfect cell's atoms moved by up to 0.02 Å, which gained 0.09 eV, and the defect's structures were given the same moves beforehand. The valence-band top and the gap of 1.14 eV are DD-RSH-CAM's by our DFT code for the crystal's own cell, whose atoms were relaxed likewise, but on a k-mesh and with its symmetry kept. That widened the gap by 0.01 eV. DD-RSH-CAM's share of exact exchange falls from 100% at short range to 6% at long range, which is the inverse of the crystal's electronic permittivity, and is half way between at 0.4 Å. Where a band edge is made of d levels whose shell isn't full, DD-RSH-CAM's gap can be far too wide: by 1 to 3 eV in the monoxides from MnO to NiO (Liu et al., 2020, J. Phys.: Condens. Matter 32, 015502). In our tests it is 0.7 eV too wide in TiO₂, whose shell is empty, and in LiCoO₂, whose cobalt has no moment, it is 6.5 eV where HSE06 gives 4.2.", "At each structure's end our DFT code searched for a lower electronic state, with the net spin free. The atoms were held in that search, so it can miss a state that is lower only once they have moved. At a charge of +1 the state that counts is that search's, with opposed moments and no net spin, and lies 0.11 eV below the state with no net spin from which the search began, which is part of its gain on relaxing. At a charge of −5 that search didn't finish.", "With r²SCAN+rVV10, VASP also relaxed the states that are stable or nearly so in a larger supercell, of 114 atoms whose images lie 15.4 Å apart, and corrected them likewise. That changed their energies by +0.59 eV at +1, +0.25 eV at 0, +0.03 eV at −1, +0.06 eV at −2, −0.17 eV at −3 and −0.20 eV at −4. Relaxations with four k-points were also run there, but one of them didn't finish, moved the far atoms too or let a carrier into a band, so these energies are the one k-point's. DD-RSH-CAM wasn't run in that cell, and its energies at those charges are given the same changes. A still larger cell might move a level by up to as much again, either way. Any other charge takes the change of the nearest one that was repeated.", "As the Fermi level rises through the gap, the defect's charge goes from 0 to −1, then −2, then −3. (0/−1) lies 0.26 eV above the valence-band top and 0.88 eV below the conduction-band bottom. (−1/−2) lies 0.80 eV above the valence-band top and 0.34 eV below the conduction-band bottom. (−2/−3) lies 0.90 eV above the valence-band top and 0.24 eV below the conduction-band bottom. No positive state was found to be stable in the gap (though the crossing (+1/0) lies only 0.08 eV inside the valence band).", "Counting from the valence-band top, the study from r²SCAN+rVV10's energies, in HSE06's gap of 1.2 eV, has (+1/0) at 0.05 eV; (0/−1) at 0.46 eV; (−1/−2) at 0.84 eV; (−2/−3) at 1.00 eV. That puts (+1/0) 1.13 eV, (0/−1) 0.73 eV, (−1/−2) 0.35 eV and (−2/−3) 0.19 eV below HSE06's conduction-band bottom.", "At a charge of −3, with two unpaired electrons and 83% of the atoms' spin on six Mo, it has 6 Te at 2.74 to 2.81 Å, where Mo had 6 Te at 2.71 Å. At a charge of −2, with three unpaired electrons and 80% of the atoms' spin on seven Mo, it has 6 Te at 2.70 to 2.85 Å, where Mo had 6 Te at 2.71 Å, and lies 0.3 Å off the site. At a charge of −1, with two unpaired electrons and 82% of the atoms' spin on six Mo, it has 6 Te at 2.67 to 2.88 Å and 2 Mo at 3.18 to 3.24 Å, where Mo had 6 Te at 2.71 Å, and lies 0.5 Å off the site. At a charge of 0, with one unpaired electron and 78% of the atoms' spin on six Mo, it has 6 Te at 2.69 to 2.87 Å and 2 Mo at 3.15 to 3.18 Å, where Mo had 6 Te at 2.71 Å, and lies 0.6 Å off the site.", "The defect's own relaxation in DD-RSH-CAM gained 0.12 eV at +1, 0.04 eV at 0, 0.03 eV at −1, 0.02 eV at −2, 0.02 eV at −3, 0.03 eV at −4 and 0.00 eV at −5.", "At a charge of −2 the defect can capture a hole from the valence-band top, which frees 0.80 eV. The atoms then move, by 3.3 amu^½ Å in mass-weighted distance, and give 0.13 eV to phonons, so the emission peaks at 0.67 eV. By the forces that set off that motion, the phonons' mean energy is 13 meV, and so the Huang–Rhys factor is 9.7. That makes the band 0.10 eV wide at half its height in the cold, and 0.19 eV at 300 K. The two states' parabolas cross 0.88 eV up, which is the classical barrier to capture without light. Any error in DD-RSH-CAM's gap passes into these energies. Stiff modes rule the phonons' mean energy, so the Huang–Rhys factor is a lower bound. This hybrid's light, as it's calculated here, wasn't checked against measurement. This capture's relaxation rests on one k-point in the first supercell, and has no usable check on more. ", "Each layer's mean position in its plane was held, since in a supercell one defect can make whole layers slide, as it couldn't in a large crystal. That near the conduction-band bottom, and at so high a charge, (−2/−3) may not lie in the gap at all, given the error of the correction for the cell's size.", "The charge −2 is stable by only 0.05 eV, which is within this method's error, so it may not be stable at all."]}, "run_times": ["HSE06 single point, with a search for lower states, in our DFT code (54 atoms): 1,432 s on 8 vCPUs (Intel Xeon).", "HSE06 relaxation, with a search for lower states, in our DFT code, 12 runs (54 atoms): 411 to 9,791 s each on 8 vCPUs (AMD EPYC, Intel Xeon).", "HSE06 band edges of the host in our DFT code (6 atoms): 5 s on 16 vCPUs (AMD EPYC).", "HSE06 relaxation of the host's own cell in our DFT code (6 atoms): 12 s on 8 vCPUs (AMD EPYC).", "HSE06 band edges of the host in our DFT code (6 atoms): 23 s on 8 vCPUs (Intel Xeon).", "DD-RSH-CAM single point, with a search for lower states, in our DFT code (54 atoms): 838 s on 8 vCPUs (Intel Xeon).", "DD-RSH-CAM relaxation, with a search for lower states, in our DFT code, 12 runs (54 atoms): 408 to 9,223 s each on 8 vCPUs (AMD EPYC, Intel Xeon).", "DD-RSH-CAM band edges of the host in our DFT code (6 atoms): 8 s on 16 vCPUs (AMD EPYC).", "DD-RSH-CAM relaxation of the host's own cell in our DFT code (6 atoms): 12 s on 8 vCPUs (AMD EPYC).", "DD-RSH-CAM band edges of the host in our DFT code (6 atoms): 22 s on 8 vCPUs (Intel Xeon).", "HSE06 single point, with a search for lower states, in our DFT code (54 atoms): 51 s on one H100.", "DD-RSH-CAM single point, with a search for lower states, in our DFT code (54 atoms): 37 s on one H100.", "HSE06 single point of a reference in our DFT code, 2 runs (1 atoms): 7 to 11 s each on 8 vCPUs (AMD EPYC).", "r²SCAN+rVV10 single point, with a search for lower states, in our DFT code, 6 runs (54 atoms): 426 to 991 s each on 8 vCPUs (AMD EPYC, Intel Xeon).", "r²SCAN+rVV10 single point of a reference in our DFT code, 2 runs (1 atoms): 4 to 7 s each on 8 vCPUs (AMD EPYC, Intel Xeon).", "G₀W₀ of the host in our DFT code (6 atoms): 19 s on 16 vCPUs (AMD EPYC).", "G₀W₀ of a doped supercell in our DFT code (54 atoms): 102 s on 16 vCPUs (AMD EPYC)."]}